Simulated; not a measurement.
{"formula": "K2LiBiCl6", "space_group": "P2_1/c", "property": "Bader charges", "method": {"name": "r²SCAN+rVV10, with Bader's analysis of the density", "program": "our DFT code", "known_error": "In our tests on over 100 crystals, our DFT code's and VASP's mean charges of an element differed by 0.01 e in the median, and by about 0.3 e at most, in perchlorates, where our DFT code's match a calculation with all the electrons."}, "notes": ["A Bader charge is not an oxidation state: in a salt it's usually smaller, and in an alloy it also counts how the atoms share the space.", "Our own script averages the atoms' charges, and gives any maximum of the density on a bond between two like atoms of a non-metal or metalloid to those atoms.", "The values leave out spin–orbit coupling.", "The remaining notes are on the crystal's structure and ground state.", "Without spin–orbit coupling, the gap in r²SCAN+rVV10 of a compound of Pb, Bi or Po can be far wider than the real one, as it is in PbTe and Bi₂Te₃.", "With spin–orbit coupling a gap in r²SCAN+rVV10 is usually too narrow, so it needn't be nearer the real one than the gap without."], "values": {"mean_charges_e": {"K": 0.87, "Li": 0.92, "Bi": 1.75, "Cl": -0.73}, "mean_basin_volumes_Å3": {"K": 21.0, "Li": 3.8, "Bi": 19.9, "Cl": 33.1}}, "structure": {"cell": {"a": 7.046, "b": 7.41, "c": 12.282, "beta": 124.49}, "sites": [["K", "4e", 0.2245, 0.0749, 0.7482], ["Li", "2a", 0, 0, 0], ["Bi", "2d", 0.5, 0, 0.5], ["Cl", "4e", 0.139, 0.2025, 0.4518], ["Cl", "4e", 0.2553, 0.6931, 0.4541], ["Cl", "4e", 0.3352, 0.0187, 0.241]], "relaxed_in": "r²SCAN+rVV10", "starting_structure": "a calculated one from the Alexandria database"}, "ground_state": {"method": "r²SCAN+rVV10", "program": "our DFT code", "energy_above_hull_meV_per_atom": 25, "magnetic_order": "none"}, "run_times": {"this_property": ["Our DFT code, r²SCAN+rVV10 single point with Bader charges (20 atoms, 72 k-points): 32 s on 16 vCPUs (Intel Xeon)."]}}